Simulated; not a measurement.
{"material": "HfPt₃ on AlAs(001)", "family": "metallic compounds on III–V and II–VI semiconductors", "design": {"semiconductor": "AlAs", "face": "(001)", "contact": "HfPt3"}, "name": "HfPt₃ on AlAs(001)", "semiconductor": "AlAs", "semiconductor_face": "(001)", "contact": "HfPt3", "contact_structure": "relaxed from COD 1523507", "contact_space_group": "P6_3/mmc", "spin": "none, so any magnetic order is left out", "terminating_element": null, "segregated_element": null, "method": "Periodic cells of alternating semiconductor and contact, each with two interfaces and its own orientation of the contact, which takes the strain. The learned potential PET-MAD chose each cell's endings and arrangement. Our DFT code then relaxed all but the semiconductor's middle in r²SCAN (PAW, 480 eV). A barrier joins r²SCAN's Fermi level to the bulk's HSE06 band edges through the electrostatic potential in that middle, with spin–orbit coupling in the valence edge. It and the interface energy are means of the cell's two interfaces. The interface energy is against the bulk semiconductor and the strained contact, whose strain energy is the learned potential's, at the chemical potentials given, which are in the middle of any range that is left free, and against the pure element for any added atoms. That with no reservoir has each cell at the potentials that favour it least, of those that the two crystals allow. A relaxation has settled once its forces are under 0.12 eV/Å and the next step promises under 0.03 eV, or once they are under 0.35 eV/Å and two steps have gained under 0.03 eV.", "check_against_measurements": {"summary": "This method failed its comparison with measurements on such contacts. Against 47 published barriers of cleanly laid contacts on III–V crystals, nearly all pure metals and two on an antimony-covered face, it was 0.30 eV off (root mean square), and 0.19 eV too low on average. The difference between two contacts on one crystal was 0.22 eV off, which is worse than the 0.17 eV of predicting none, though the difference between two semiconductors under one metal did beat that. These compounds, the ordered alloys and interface energies are unchecked. So these values are this method's, and aren't known to be a real contact's.", "properties": {}}, "notes": ["with one cell, the barrier is that of the arrangement found, and another search could give a different one", "arsenic's chemical potential is against its layers as r²SCAN relaxed them, which lie much further apart than in grey arsenic", "every interface is clean and at 0 K; the search lets the outer 3 to 4 Å of each crystal mix, which for a reactive metal can take up most or all of the contact, as that may be only 11 Å thick", "the search is short and can miss the lowest arrangement, and the barriers have no image lowering or band bending", "the k-mesh is shifted to leave out the zone's centre, so states at a band's very edge aren't sampled; a negative barrier means that the Fermi level lies in the band, and its size is rough", "VASP supplied the band edges' small steps from the k-mesh to the true extrema, and the spin–orbit shift"], "electron_barrier_eV": 0.9, "hole_barrier_eV": 1.09, "hse06_band_gap_eV": 1.99, "interface_energy_J_per_m2": 0.9, "interface_energy_with_no_reservoir_J_per_m2": 1.34, "values_are": "means over the cells", "cells_without_a_result": 0, "barrier_standard_error_eV": 0.14, "barrier_standard_error_is": "from the 0.14 eV by which such a contact's cells usually scatter", "chemical_potentials_against_the_elements_eV": {"Al": -0.63, "As": -0.63, "Hf": -2.3, "Pt": -0.77}, "cells": [{"contact_face": "(0001)", "contact_strains_percent": [0.2, -3.6], "area_angstrom2": 80.6, "formula": "Al46As40Hf27Pt82", "electron_barrier_eV": 0.9, "hole_barrier_eV": 1.09, "interface_energy_J_per_m2": 0.9, "rough_electron_barriers_at_the_semiconductors_upper_and_lower_faces_from_the_field_in_its_middle_eV": [1.0, 0.8], "k_mesh": [6, 2, 1], "largest_force_eV_per_angstrom": 0.078, "relaxation_settled": true, "thickest_mixed_layer_angstrom": 0.4, "contact_atoms": 109, "contact_atoms_over_3.6_angstrom_from_the_semiconductors": 86, "structure_from_the_learned_potential": {"lattice_angstrom": [[4.014, 4.014, 0.0], [-12.041, 8.028, 0.0], [-2.82, 2.736, 46.087]], "species": ["Pt", "Pt", "Pt", "Hf", "Pt", "Pt", "Pt", "Pt", "Pt", "Pt", "Hf", "Hf", "Hf", "Hf", "Hf", "Pt", "Pt", "Pt", "Pt", "Pt", "Pt", "Pt", "Pt", "Pt", "Al", "Al", "Al", "Al", "Al", "Al", "As", "As", "As", "As", "As", "Al", "Al", "Al", "Al", "Al", "As", "As", "As", "As", "As", "Al", "Al", "Al", "Al", "Al", "As", "As", "As", "As", "As", "Al", "Al", "Al", "Al", "Al", "As", "As", "As", "As", "As", "Al", "Al", "Al", "Al", "Al", "As", "As", "As", "As", "As", "Al", "Al", "Al", "Al", "Al", "As", "As", "As", "As", "As", "Al", "Al", "Al", "Al", "Al", "As", "As", "As", "As", "As", "Al", "Al", "Al", "Al", "Al", "As", "As", "As", "As", "As", "Pt", "Al", "Al", "Al", "Al", "Al", "Pt", "Pt", "Pt", "Pt", "Pt", "Pt", "Pt", "Pt", "Pt", "Hf", "Hf", "Hf", "Hf", "Hf", "Pt", "Pt", "Hf", "Pt", "Pt", "Pt", "Pt", "Pt", "Pt", "Pt", "Pt", "Pt", "Pt", "Pt", "Pt", "Pt", "Pt", "Pt", "Pt", "Hf", "Hf", "Hf", "Pt", "Pt", "Pt", "Pt", "Pt", "Pt", "Hf", "Hf", "Hf", "Pt", "Pt", "Pt", "Pt", "Pt", "Pt", "Pt", "Pt", "Pt", "Pt", "Pt", "Pt", "Hf", "Hf", "Hf", "Pt", "Pt", "Pt", "Hf", "Hf", "Hf", "Pt", "Pt", "Pt", "Pt", "Pt", "Pt", "Pt", "Pt", "Pt", "Pt", "Pt", "Pt", "Pt", "Pt", "Pt", "Hf", "Hf", "Hf"], "cartesian_positions_angstrom": [[0.252, 3.427, -17.471], [-5.74, 7.466, -17.452], [-2.397, 4.106, -17.455], [-1.729, 1.432, -17.443], [-9.074, 10.806, -17.436], [-5.091, 4.781, -17.437], [-0.401, 6.089, -17.439], [-11.094, 8.761, -17.425], [-6.397, 10.171, -17.401], [-7.716, 5.465, -17.396], [-3.061, 6.781, -17.387], [-8.407, 8.152, -17.296], [1.387, 2.27, -15.26], [-5.293, 9.044, -15.219], [-3.971, 3.644, -15.222], [0.685, 4.938, -15.08], [-4.665, 6.345, -15.062], [-1.318, 3.014, -15.043], [3.367, 4.274, -14.995], [-1.946, 5.625, -14.949], [-7.266, 7.024, -14.936], [-2.598, 8.366, -14.937], [-7.966, 9.676, -14.928], [-10.01, 7.682, -14.708], [-1.923, 1.577, -13.184], [-3.161, 6.793, -13.182], [-0.519, 4.236, -13.006], [-6.045, 5.752, -12.994], [-8.31, 8.048, -12.926], [-11.621, 7.862, -12.845], [0.018, 6.146, -11.523], [-0.04, 2.054, -11.482], [-8.001, 6.027, -11.424], [-8.022, 9.98, -11.358], [-4.09, 5.768, -11.251], [-2.055, 1.976, -9.964], [-1.963, 5.998, -9.955], [-5.994, 9.983, -9.95], [1.998, 2.017, -9.953], [-6.096, 6.121, -9.864], [-10.041, 8.017, -8.57], [-6.028, 4.02, -8.554], [-1.988, 3.989, -8.54], [1.987, 4.004, -8.534], [-6.003, 8.072, -8.442], [-4.015, 4.013, -7.121], [4.015, 4.007, -7.115], [-0.004, 4.004, -7.083], [-8.051, 8.048, -7.088], [-3.98, 8.02, -7.064], [0.001, 1.992, -5.687], [-8.024, 6.032, -5.682], [-8.034, 10.046, -5.68], [0.0, 6.023, -5.692], [-4.011, 6.004, -5.68], [-6.021, 10.034, -4.257], [-2.007, 6.021, -4.257], [-6.021, 6.021, -4.257], [-10.034, 10.034, -4.257], [-2.007, 2.007, -4.257], [-10.034, 8.028, -2.838], [-2.007, 8.028, -2.838], [-6.021, 8.028, -2.838], [2.007, 4.014, -2.838], [-2.007, 4.014, -2.838], [-4.014, 8.028, -1.419], [0.0, 4.014, -1.419], [-4.014, 4.014, -1.419], [-8.028, 8.028, -1.419], [4.014, 4.014, -1.419], [-8.028, 6.021, 0.0], [0.0, 6.021, 0.0], [-4.014, 6.021, 0.0], [-8.028, 10.034, 0.0], [0.0, 2.007, 0.0], [-2.007, 6.021, 1.419], [2.007, 2.007, 1.419], [-2.007, 2.007, 1.419], [-6.021, 6.021, 1.419], [-6.021, 10.034, 1.419], [-2.007, 8.028, 2.838], [2.007, 4.014, 2.838], [-2.007, 4.014, 2.838], [-6.021, 8.028, 2.838], [-10.034, 8.028, 2.838], [0.0, 4.014, 4.257], [-8.028, 8.028, 4.257], [4.014, 4.014, 4.257], [-4.014, 4.014, 4.257], [-4.014, 8.028, 4.257], [-0.012, 6.018, 5.674], [-7.964, 10.032, 5.671], [0.019, 2.035, 5.662], [-4.052, 6.001, 5.724], [-8.056, 6.01, 5.713], [-9.976, 10.016, 7.011], [-2.002, 2.085, 7.031], [-2.012, 5.977, 7.089], [-6.086, 6.034, 7.164], [-6.021, 9.915, 7.192], [-10.088, 8.046, 8.426], [2.224, 4.089, 8.436], [-2.056, 7.958, 8.517], [-1.886, 3.989, 8.64], [-6.103, 7.952, 8.739], [0.148, 0.871, 9.885], [-4.109, 4.183, 9.992], [0.384, 3.333, 10.015], [-8.356, 8.267, 10.095], [-3.956, 7.545, 10.105], [-2.226, 1.857, 10.286], [-10.072, 9.734, 11.871], [-4.123, 5.743, 11.87], [-2.116, 7.756, 12.026], [-9.383, 7.053, 12.05], [-3.497, 3.038, 12.086], [-7.369, 9.106, 12.136], [-0.715, 2.365, 12.158], [1.2, 4.346, 12.156], [-4.759, 8.451, 12.206], [-8.092, 11.706, 12.336], [-1.472, 5.054, 12.353], [-6.754, 6.415, 12.399], [-8.992, 8.626, 14.365], [-3.614, 7.309, 14.432], [-3.01, 4.613, 14.517], [2.345, 3.244, 14.518], [-2.299, 1.93, 14.521], [-5.609, 5.283, 14.542], [-0.962, 6.624, 14.539], [0.376, 1.257, 14.556], [-0.312, 3.906, 14.552], [-6.955, 10.628, 14.578], [-6.3, 7.985, 14.594], [-8.313, 5.969, 14.615], [-10.108, 9.741, 16.88], [-4.752, 8.401, 16.909], [-3.42, 3.053, 16.892], [-0.756, 2.382, 16.907], [-7.445, 9.074, 16.901], [-2.087, 7.735, 16.882], [-9.44, 7.081, 16.911], [-4.08, 5.736, 16.893], [1.254, 4.393, 16.885], [-8.109, 11.748, 16.925], [-6.758, 6.401, 16.946], [-1.418, 5.061, 16.924], [-8.567, 10.175, 19.253], [-7.224, 4.823, 19.255], [-1.876, 3.486, 19.254], [-7.902, 7.532, 19.26], [-2.547, 6.193, 19.251], [-1.217, 0.837, 19.252], [0.805, 2.835, 19.238], [-5.889, 9.533, 19.23], [-4.548, 4.18, 19.232], [-10.548, 8.197, 19.254], [-5.19, 6.856, 19.26], [0.156, 5.515, 19.25], [-9.446, 7.068, 21.599], [-4.093, 5.728, 21.591], [1.261, 4.389, 21.597], [-0.747, 2.382, 21.598], [-7.439, 9.076, 21.601], [-2.085, 7.737, 21.592], [-10.114, 9.742, 21.602], [-4.764, 8.406, 21.597], [-3.422, 3.05, 21.594], [-8.107, 11.75, 21.606], [-6.77, 6.4, 21.602], [-1.415, 5.059, 21.598], [2.36, 3.268, 23.954], [-8.349, 5.944, 23.942], [-2.992, 4.6, 23.931], [-8.992, 8.623, 23.962], [-3.64, 7.282, 23.938], [-2.293, 1.927, 23.959], [-0.282, 3.928, 23.942], [-6.977, 10.621, 23.95], [-5.639, 5.264, 23.933], [0.379, 1.286, 23.953], [-6.315, 7.974, 23.944], [-0.961, 6.631, 23.934], [-10.118, 9.748, 26.321], [-4.766, 8.405, 26.294], [-3.424, 3.05, 26.287], [-0.739, 2.392, 26.312], [-7.433, 9.075, 26.304], [-2.084, 7.731, 26.284], [-9.45, 7.062, 26.311], [-4.098, 5.72, 26.275], [1.26, 4.383, 26.326], [-8.105, 11.761, 26.286], [-6.775, 6.396, 26.262], [-1.415, 5.054, 26.263]]}, "structure_relaxed_in_r2scan": {"lattice_angstrom": [[4.014, 4.014, 0.0], [-12.041, 8.028, 0.0], [-2.817, 2.736, 46.086]], "species": ["Pt", "Pt", "Pt", "Hf", "Pt", "Pt", "Pt", "Pt", "Pt", "Pt", "Hf", "Hf", "Hf", "Hf", "Hf", "Pt", "Pt", "Pt", "Pt", "Pt", "Pt", "Pt", "Pt", "Pt", "Al", "Al", "Al", "Al", "Al", "Al", "As", "As", "As", "As", "As", "Al", "Al", "Al", "Al", "Al", "As", "As", "As", "As", "As", "Al", "Al", "Al", "Al", "Al", "As", "As", "As", "As", "As", "Al", "Al", "Al", "Al", "Al", "As", "As", "As", "As", "As", "Al", "Al", "Al", "Al", "Al", "As", "As", "As", "As", "As", "Al", "Al", "Al", "Al", "Al", "As", "As", "As", "As", "As", "Al", "Al", "Al", "Al", "Al", "As", "As", "As", "As", "As", "Al", "Al", "Al", "Al", "Al", "As", "As", "As", "As", "As", "Pt", "Al", "Al", "Al", "Al", "Al", "Pt", "Pt", "Pt", "Pt", "Pt", "Pt", "Pt", "Pt", "Pt", "Hf", "Hf", "Hf", "Hf", "Hf", "Pt", "Pt", "Hf", "Pt", "Pt", "Pt", "Pt", "Pt", "Pt", "Pt", "Pt", "Pt", "Pt", "Pt", "Pt", "Pt", "Pt", "Pt", "Pt", "Hf", "Hf", "Hf", "Pt", "Pt", "Pt", "Pt", "Pt", "Pt", "Hf", "Hf", "Hf", "Pt", "Pt", "Pt", "Pt", "Pt", "Pt", "Pt", "Pt", "Pt", "Pt", "Pt", "Pt", "Hf", "Hf", "Hf", "Pt", "Pt", "Pt", "Hf", "Hf", "Hf", "Pt", "Pt", "Pt", "Pt", "Pt", "Pt", "Pt", "Pt", "Pt", "Pt", "Pt", "Pt", "Pt", "Pt", "Pt", "Hf", "Hf", "Hf"], "cartesian_positions_angstrom": [[0.24, 3.46, -17.484], [-5.772, 7.46, -17.473], [-2.399, 4.131, -17.471], [-1.75, 1.453, -17.468], [-9.077, 10.832, -17.467], [-5.107, 4.802, -17.468], [-0.419, 6.095, -17.46], [-11.122, 8.77, -17.444], [-6.429, 10.186, -17.443], [-7.725, 5.485, -17.429], [-3.086, 6.795, -17.432], [-8.434, 8.164, -17.351], [1.405, 2.278, -15.312], [-5.329, 9.052, -15.287], [-3.979, 3.649, -15.275], [0.671, 4.952, -15.061], [-4.691, 6.335, -15.069], [-1.312, 3.033, -15.029], [3.368, 4.304, -15.006], [-1.961, 5.645, -14.976], [-7.296, 7.022, -14.982], [-2.623, 8.364, -14.979], [-7.977, 9.691, -14.932], [-10.023, 7.676, -14.74], [-1.92, 1.588, -13.192], [-3.213, 6.797, -13.207], [-0.47, 4.195, -12.959], [-6.108, 5.76, -13.028], [-8.286, 8.087, -12.965], [-11.669, 7.8, -12.858], [0.037, 6.118, -11.485], [-0.044, 2.018, -11.446], [-7.966, 6.091, -11.376], [-8.027, 9.974, -11.312], [-4.057, 5.742, -11.252], [-2.056, 1.966, -9.93], [-1.965, 5.995, -9.948], [-5.983, 9.981, -9.938], [2.003, 2.008, -9.921], [-6.044, 6.14, -9.859], [-10.039, 8.008, -8.545], [-6.012, 4.026, -8.552], [-1.981, 3.993, -8.522], [1.993, 3.996, -8.498], [-5.984, 8.079, -8.42], [-4.009, 4.015, -7.122], [4.019, 4.0, -7.106], [-0.006, 4.004, -7.077], [-8.04, 8.044, -7.091], [-3.96, 8.027, -7.066], [0.001, 1.991, -5.676], [-8.02, 6.034, -5.672], [-8.033, 10.04, -5.669], [0.0, 6.026, -5.681], [-4.008, 6.008, -5.674], [-6.021, 10.034, -4.257], [-2.007, 6.021, -4.257], [-6.021, 6.021, -4.257], [-10.034, 10.034, -4.257], [-2.007, 2.007, -4.257], [-10.034, 8.028, -2.838], [-2.007, 8.028, -2.838], [-6.021, 8.028, -2.838], [2.007, 4.014, -2.838], [-2.007, 4.014, -2.838], [-4.014, 8.028, -1.419], [0.0, 4.014, -1.419], [-4.014, 4.014, -1.419], [-8.028, 8.028, -1.419], [4.014, 4.014, -1.419], [-8.028, 6.021, 0.0], [0.0, 6.021, 0.0], [-4.014, 6.021, 0.0], [-8.028, 10.034, 0.0], [0.0, 2.007, 0.0], [-2.007, 6.021, 1.419], [2.007, 2.007, 1.419], [-2.007, 2.007, 1.419], [-6.021, 6.021, 1.419], [-6.021, 10.034, 1.419], [-2.007, 8.028, 2.838], [2.007, 4.014, 2.838], [-2.007, 4.014, 2.838], [-6.021, 8.028, 2.838], [-10.034, 8.028, 2.838], [0.0, 4.014, 4.257], [-8.028, 8.028, 4.257], [4.014, 4.014, 4.257], [-4.014, 4.014, 4.257], [-4.014, 8.028, 4.257], [-0.014, 6.017, 5.656], [-7.96, 10.031, 5.669], [0.025, 2.03, 5.653], [-4.054, 6.003, 5.7], [-8.066, 6.009, 5.693], [-9.976, 10.021, 7.027], [-2.004, 2.078, 7.02], [-2.014, 5.978, 7.075], [-6.089, 6.028, 7.143], [-6.016, 9.924, 7.21], [-10.043, 8.056, 8.449], [2.189, 4.093, 8.42], [-2.056, 7.956, 8.483], [-1.894, 3.976, 8.615], [-6.095, 7.93, 8.72], [0.144, 0.89, 9.862], [-4.129, 4.164, 9.976], [0.384, 3.343, 10.03], [-8.33, 8.248, 10.142], [-3.944, 7.567, 10.116], [-2.212, 1.855, 10.302], [-10.097, 9.755, 11.958], [-4.121, 5.731, 11.898], [-2.111, 7.758, 12.032], [-9.389, 7.065, 12.096], [-3.488, 3.058, 12.076], [-7.368, 9.125, 12.159], [-0.733, 2.397, 12.198], [1.179, 4.367, 12.155], [-4.754, 8.457, 12.201], [-8.083, 11.732, 12.328], [-1.478, 5.102, 12.392], [-6.742, 6.427, 12.423], [-8.978, 8.616, 14.381], [-3.619, 7.298, 14.436], [-3.008, 4.597, 14.536], [2.339, 3.231, 14.508], [-2.293, 1.914, 14.53], [-5.603, 5.271, 14.546], [-0.945, 6.638, 14.563], [0.391, 1.272, 14.549], [-0.294, 3.909, 14.565], [-6.956, 10.627, 14.59], [-6.284, 8.003, 14.6], [-8.317, 5.951, 14.624], [-10.113, 9.742, 16.881], [-4.761, 8.403, 16.907], [-3.424, 3.056, 16.896], [-0.757, 2.38, 16.896], [-7.457, 9.074, 16.895], [-2.096, 7.738, 16.884], [-9.444, 7.088, 16.904], [-4.084, 5.738, 16.893], [1.251, 4.391, 16.868], [-8.108, 11.746, 16.929], [-6.765, 6.404, 16.948], [-1.426, 5.064, 16.935], [-8.588, 10.177, 19.247], [-7.244, 4.827, 19.249], [-1.894, 3.484, 19.246], [-7.918, 7.55, 19.254], [-2.562, 6.211, 19.246], [-1.235, 0.856, 19.242], [0.791, 2.847, 19.232], [-5.905, 9.548, 19.222], [-4.564, 4.195, 19.228], [-10.553, 8.216, 19.247], [-5.192, 6.877, 19.252], [0.155, 5.53, 19.239], [-9.451, 7.07, 21.589], [-4.095, 5.73, 21.584], [1.257, 4.391, 21.589], [-0.751, 2.384, 21.586], [-7.442, 9.079, 21.592], [-2.087, 7.739, 21.583], [-10.119, 9.747, 21.593], [-4.767, 8.411, 21.587], [-3.427, 3.053, 21.582], [-8.111, 11.751, 21.593], [-6.773, 6.402, 21.59], [-1.418, 5.061, 21.586], [2.354, 3.251, 23.947], [-8.35, 5.927, 23.934], [-2.994, 4.587, 23.922], [-8.986, 8.611, 23.933], [-3.632, 7.272, 23.914], [-2.287, 1.917, 23.934], [-0.273, 3.917, 23.933], [-6.967, 10.606, 23.937], [-5.627, 5.255, 23.924], [0.391, 1.288, 23.94], [-6.3, 7.978, 23.933], [-0.945, 6.637, 23.924], [-10.129, 9.749, 26.303], [-4.771, 8.41, 26.281], [-3.427, 3.057, 26.27], [-0.744, 2.399, 26.291], [-7.442, 9.078, 26.286], [-2.091, 7.736, 26.265], [-9.458, 7.065, 26.288], [-4.102, 5.727, 26.266], [1.253, 4.388, 26.306], [-8.113, 11.76, 26.25], [-6.779, 6.4, 26.235], [-1.421, 5.062, 26.234]]}}], "notes_on_the_results": {"notes": ["the search could add or remove atoms at the chemical potentials given, as if from a reservoir, and the interface energy includes what that gained; had the two crystals been their only source, with pure elements left over, the same cells would give 1.34 J/m², or less if those elements reacted in turn"]}, "run_times": ["structure search with the learned potential PET-MAD (195 atoms): 1,227 s on 16 vCPUs (AMD EPYC).", "r²SCAN relaxation in our DFT code (195 atoms): 422 s on 16 vCPUs (Intel Xeon).", "r²SCAN single point in our DFT code (195 atoms): 1,639 s on 60 vCPUs (Intel Xeon)."]}